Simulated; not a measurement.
{"formula": "CdAlIO6", "space_group": "P-31c", "property": "refractive index and optical absorption", "method": {"name": "r²SCAN by independent particles, moved to HSE06's gap, without excitons, local fields, phonons or spin–orbit coupling", "program": "dft", "known_error": "In our tests on 54 crystals with direct gaps over 1.2 eV, it missed the refractive index measured below the gap by 3% on average, while Abbe numbers were about a quarter too high, and absorption near the edge was often only half the measured."}, "notes": ["If p, d or f levels of I form a band edge, spin–orbit coupling mixes them, which can brighten a weak or forbidden transition, though not one that parity forbids, and can shrink the spread between polarisations.", "The onsets share the error of HSE06's gap. In our tests on 31 oxides and halides of Zn, Cd, Ga, In, Ge, Sn or Sb, HSE06's gap was nearly always narrower than the measured one, by 0.55 eV on average.", "The remaining notes are on the crystal's structure and ground state.", "The gap in r²SCAN is typically 20 to 30% too narrow, by our tests."], "values": {"refractive_index_at_long_wavelengths": 1.87, "electronic_permittivity": 3.5, "refractive_index_at_589_nm": 1.9, "refractive_index_at_589_nm_by_polarisation": {"across c": 1.92, "along c": 1.87}, "birefringence_at_long_wavelengths": 0.046, "birefringence_at_589_nm": 0.048, "abbe_number": 38, "onset_of_direct_absorption_at_1_per_μm_eV": 4.41, "onset_above_band_gap_eV": 0.5, "onset_of_direct_absorption_at_10_per_μm_eV": 5.17, "direct_absorption_at_589_nm_per_μm": 0, "efficiency_of_an_ideal_solar_cell_0.5_μm_thick_by_direct_absorption_percent": 0.0}, "structure": {"cell": {"a": 5.004, "c": 9.73}, "sites": [["Cd", "2b", 0, 0, 0], ["Al", "2c", "1/3", "2/3", 0.25], ["I", "2d", "2/3", "1/3", 0.25], ["O", "12i", 0.0034, 0.3732, 0.643]], "relaxed_in": "r²SCAN", "starting_structure": "a calculated one from the Alexandria database"}, "ground_state": {"method": "r²SCAN", "program": "dft", "energy_above_hull_meV_per_atom": 0, "magnetic_order": "none"}, "notes_on_the_results": {"notes": ["Every transition is moved up by 1.13 eV, which makes the least direct gap 4.04 eV, as in HSE06. The band gap in HSE06 is 3.91 eV, and without phonons nothing is absorbed between the two.", "The transition across r²SCAN's least direct gap, at Γ, is forbidden or nearly so: its Kane energy 2|p|²/m is under 0.01 eV. The first transition at that point whose mean Kane energy is 1 eV or more lies 0.38 eV higher.", "Direct absorption that is under 1 per μm, but can still matter in a thick piece, begins at the least direct gap of 4.04 eV.", "Some polarisation reaches 1 per μm at 4.37 eV, and at 4.64 eV all of them do, a spread of 0.27 eV. By axis, it is first reached at 4.64 eV across c and 4.37 eV along c.", "Up to 11 eV, the mean ε₂, smoothed by 0.1 eV, has peaks of 2.4 at 5.6 eV and 4.1 at 9.6 eV."]}, "run_times": {"this_property": ["HSE06 single point with band energies (18 atoms, 48 k-points, bands at 4 k-points): 26 s on 16 vCPUs (AMD EPYC).", "r²SCAN single point with independent-particle optics (18 atoms, 108 k-points, 125 bands, k·p interpolation between the k-points): 54 s on 4 vCPUs (Intel Xeon).", "r²SCAN single point with independent-particle optics (18 atoms, 108 k-points, 1 k-point for the optics, 28 empty bands): 18 s on 4 vCPUs (Intel Xeon).", "Together these used 12 vCPU-minutes."]}}